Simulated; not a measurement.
{"formula": "HfZrPd", "space_group": "P4/nmm", "property": "Bader charges", "method": {"name": "r²SCAN, with Bader's analysis of the density", "program": "our DFT code", "known_error": "In our tests on over 100 crystals, our DFT code's and VASP's mean charges of an element differed by 0.01 e in the median, and by about 0.3 e at most, in perchlorates, where our DFT code's match a calculation with all the electrons."}, "notes": ["A Bader charge is not an oxidation state: in a salt it's usually smaller, and in an alloy it also counts how the atoms share the space.", "Our own script averages the atoms' charges, and gives any maximum of the density on a bond between two like atoms of a non-metal or metalloid to those atoms.", "Electrons between the atoms, as in an electride, count as an atom's unless the density has a maximum there.", "The values leave out spin–orbit coupling."], "caution": "Some of these results are doubtful; see the notes after them.", "values": {"mean_charges_e": {"Hf": null, "Zr": null, "Pd": -1.52}, "mean_basin_volumes_Å3": {"Hf": 17.2, "Zr": 17.6, "Pd": 22.9}, "electrons_outside_the_atoms_per_formula_unit": null}, "structure": {"origin_choice": 2, "cell": {"a": 3.301, "c": 10.806}, "sites": [["Hf", "2c", 0.25, 0.25, 0.0909], ["Zr", "2c", 0.25, 0.25, 0.4055], ["Pd", "2c", 0.25, 0.25, 0.7549]], "relaxed_in": "r²SCAN", "starting_structure": "a calculated one from the Open Quantum Materials Database"}, "ground_state": {"method": "r²SCAN", "program": "our DFT code", "energy_above_hull_meV_per_atom": 1, "magnetic_order": "none"}, "notes_on_the_results": {"notes": ["The density has maxima away from the nuclei, whose 0.25 electrons per formula unit belong to no atom.", "Some are so faint that a small change of the density could remove them. Hf has +0.89 e with them and about +0.77 without and Zr has +0.88 e with them and about +0.75 without, so these charges are not settled.", "The basins leave out 2% of the cell, where the density is under 0.001 electrons per bohr³ or belongs to no atom."]}, "run_times": {"this_property": ["Our DFT code, r²SCAN single point with Bader charges (6 atoms, 726 k-points): 33 s on 4 vCPUs (AMD EPYC)."]}}